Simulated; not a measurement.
{"formula": "K4Pu3HfS8", "space_group": "R-3m", "property": "magnetic ground state among collinear orders", "method": {"name": "r²SCAN+rVV10", "program": "dft", "known_error": "On compounds of Ce, Yb and the actinides in our tests, it told rightly whether a magnet has a net moment or is an antiferromagnet in 29 of 41, and gave moments to 30 of 43 that have no magnetic order."}, "notes": ["The moments are spins alone, and a site's is that within a sphere whose radius is about 0.4 of its atom's shortest bond.", "A label such as S1 counts that element's sites, in the structure's order.", "The values with spin–orbit coupling rest on a further run, with no atom moved and the spins started along c. All the others leave it out. A small change in an actinide's spin doesn't show that the coupling matters little.", "The polarisation is averaged over about 0.1 eV.", "A partly filled 5f shell has several states in r²SCAN, and a calculation can end in one that is up to 0.1 eV per atom above the lowest, with another gap and another ranking of the magnetic orders. In our tests, r²SCAN's volumes for metals with moments on plutonium ran from 6% too small to 10% too large.", "The moments on plutonium are the spins alone, without the orbital moment, which opposes the spin and is usually as large or larger. The real moments on plutonium, and their order, may be quite different, and in many such metals they vanish. With five 5f electrons plutonium's real moment is about 1 μB at most, and with six it is zero, so a larger spin here doesn't mean a larger real moment.", "r²SCAN+rVV10 can give a metal moments that are too large, or that the real one lacks, and can choose the wrong order."], "caution": "Some of these results are doubtful; see the notes after them.", "structure": {"cell": {"a": 8.098, "c": 21.704}, "sites": [["K", "3a", 0, 0, 0], ["K", "9e", 0.5, 0, 0], ["Pu", "9d", 0.5, 0, 0.5], ["Hf", "3b", 0, 0, 0.5], ["S", "6c", 0, 0, 0.2375], ["S", "18h", 0.1542, 0.8458, 0.5667]], "relaxed_in": "r²SCAN+rVV10", "starting_structure": "a calculated one from the Alexandria database"}, "values": {"magnetic_order": "ferromagnetic", "kind_of_order_is_decided_in_this_method": false, "net_moment_μB_per_formula_unit": 16.0, "magnetisation_T": 0.45, "site_moments_μB": {"Pu": 4.88, "Hf": 0.1, "S1": -0.06, "S2": -0.04}, "spin_polarisation_at_fermi_level_percent": 100, "whole_band_gap_of_the_insulating_spin_eV": 2.82, "with_spin_orbit": {"sizes_of_spin_moments_μB": {"Pu": 4.67}, "net_spin_moment_μB_per_formula_unit": 15.53}, "without_it_on_the_same_k_points": {"sizes_of_spin_moments_μB": {"Pu": 4.88}, "net_spin_moment_μB_per_formula_unit": 16.0}, "list_of_orders": [{"order": "parallel spins", "energy_meV_per_magnetic_atom": 0}, {"order": "spins opposed in none of the Pu–Pu pairs at 4.05 Å and all at 7.60 Å", "energy_meV_per_magnetic_atom": 1.4}, {"order": "spins opposed in 1/3 of the Pu–Pu pairs at 4.05 Å and 1/3 at 7.60 Å", "energy_meV_per_magnetic_atom": 22}, {"order": "spins opposed in 1/3 of the Pu–Pu pairs at 4.05 Å and 1/6 at 7.60 Å", "energy_meV_per_magnetic_atom": 23}]}, "ground_state": {"method": "r²SCAN+rVV10", "program": "dft", "energy_above_hull_meV_per_atom": 9}, "notes_on_the_results": {"notes": ["By their coarse meshes of k-points, the list's energies can be several meV off.", "The magnetic order is undecided, since the lowest states are too close to rank with confidence. One of them has opposed spins and no net moment, and the values are for another.", "This is the lowest state found from seven collinear starts. The list's distances and energies, per Pu, are from rougher runs with fewer k-points, on the structure relaxed from parallel spins. With the full k-points, and relaxed only where that promised a gain, the best other state lies 1.4 meV per Pu higher. The list leaves out further states, from +45 up.", "It is a half-metal, with its gap in the minority spin. DFT can miss strong correlation in the 5f bands of plutonium, so the real states at the Fermi level may be quite different.", "Spin–orbit coupling takes the ground state's density of states at the Fermi level from 0.52 to 0.78 per eV per atom. So large a change may come from a sharp peak, and is then unreliable."]}}